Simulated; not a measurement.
{"formula": "Cu4Au", "space_group": "C2/m", "property": "Bader charges", "method": {"name": "r²SCAN, with Bader's analysis of the density", "program": "our DFT code", "known_error": "In our tests on over 100 crystals, our DFT code's and VASP's mean charges of an element differed by 0.01 e in the median, and by about 0.3 e at most, in perchlorates, where our DFT code's match a calculation with all the electrons."}, "notes": ["Sites are numbered by element in the order of the structure's list, and are given only where an element's atoms differ by 0.05 e or more.", "A Bader charge is not an oxidation state: in a salt it's usually smaller, and in an alloy it also counts how the atoms share the space.", "Our own script averages the atoms' charges, and gives any maximum of the density on a bond between two like atoms of a non-metal or metalloid to those atoms.", "Electrons between the atoms, as in an electride, count as an atom's unless the density has a maximum there.", "The values leave out spin–orbit coupling.", "The remaining notes are on the crystal's structure and ground state.", "Another structure of this formula, one from Alexandria in space group I4/m, lies 26 meV per atom below the crystal."], "structure": {"cell": {"a": 8.649, "b": 2.696, "c": 6.427, "beta": 121.45}, "sites": [["Cu", "4i", 0.1895, 0, 0.7856], ["Cu", "4i", 0.3954, 0, 0.5862], ["Au", "2a", 0, 0, 0]], "relaxed_in": "r²SCAN", "starting_structure": "a calculated one from the Alexandria database"}, "values": {"mean_charges_e": {"Cu": 0.11, "Au": -0.46}, "charges_of_unlike_sites_e": {"Cu1": 0.14, "Cu2": 0.09}, "mean_basin_volumes_Å3": {"Cu": 11.6, "Au": 17.6}}, "ground_state": {"method": "r²SCAN", "program": "our DFT code", "energy_above_hull_meV_per_atom": 37, "magnetic_order": "none"}, "run_times": {"this_property": ["Our DFT code, r²SCAN single point with Bader charges (5 atoms, 1,470 k-points): 44 s on 4 vCPUs (Intel Xeon)."]}}